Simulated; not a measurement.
{"title": "Al(CH₃)₃(g) → Al(CH₃)₂* + CH₃*, at two bonded surface atoms (bare Al and bare N) on AlN(10-10)", "sort": "dissociative adsorption", "process": "epitaxy on AlN from the vapour, or its doping, pretreatment or contamination", "equation": "Al(CH₃)₃(g) → Al(CH₃)₂* + CH₃*", "surface": "AlN(10-10): the unreconstructed m-plane. It is clean. The site is two bonded surface atoms (Al and N), which are bare. In the equation, * marks a group on the surface.", "molecules": ["trimethylaluminium"], "series": [{"series": "dissociative adsorption, as the crystal changes (reaction: Al(CH₃)₃(g) → Al(CH₃)₂* + CH₃*; face: (10-10); cover of the other sites: none; site: two bonded surface atoms)", "what_changes": "the crystal", "here": "AlN, at two bonded surface atoms (bare Al and bare N)"}, {"series": "dissociative adsorption, as the reaction changes (crystal: AlN; face: (10-10); cover of the other sites: none; at two bonded surface atoms (bare Al and bare N))", "what_changes": "the reaction", "here": "Al(CH₃)₃(g) → Al(CH₃)₂* + CH₃*"}, {"series": "dissociative adsorption, as the face changes (reaction: Al(CH₃)₃(g) → Al(CH₃)₂* + CH₃*; crystal: AlN; cover of the other sites: none)", "what_changes": "the face", "here": "(10-10), at two bonded surface atoms (bare Al and bare N)"}, {"series": "dissociative adsorption, as the site changes (reaction: Al(CH₃)₃(g) → Al(CH₃)₂* + CH₃*; crystal: AlN; face: (10-10); cover of the other sites: none)", "what_changes": "the site", "here": "at two bonded surface atoms (bare Al and bare N)"}], "method": {"slab": "The slab has 6 atomic layers, and was built at the bulk's r²SCAN+rVV10 lattice constants. Its lowest two layers are held, as is the underside's ending of H. The top's reconstruction and cover were chosen, and weren't tested against others. For this record DFT relaxed all but the 48 held atoms of the slab's 112 (Al₄₈N₄₈H₁₆), in a periodic cell of 12.42 by 9.95 Å at 90° (1.23 nm²) that is 25 Å high.", "dft": "Plane-wave PAW DFT in our DFT code, with a cutoff of 510 eV (around which the plane waves fade out), a 2×2 mesh of k-points shifted from Γ by 0.5 and 0.5 of a step, Gaussian smearing of 0.02 eV and a dipole correction. Each gas is one molecule in a box, at the same cutoff. Structures were converged on r²SCAN+rVV10's own forces, to 0.03 eV/Å unless a doubt says otherwise, by our optimiser, in which a learned potential only chooses the next point. Each energy is then a single point with a search for lower electronic states, magnetic ones included. The values in HSE06-D3(BJ), rev-vdW-DF2, RPBE and ωB97M-V are such single points on r²SCAN+rVV10's structures, and not those methods' own minima or saddles. RPBE has no dispersion term, so can put a state that dispersion binds, as it does a large adsorbed molecule, far too high.", "search": "Paths were searched with the potential PET-MAD (PET-MAD-S 1.6, learned from r²SCAN without spin), with D3(BJ) added. From 2 choices of reacting atoms it relaxed 80 poses with the bonds half made, tried to climb from 16 of them to saddles, and drove the bonds from 26 other starts, and found 14 paths, repeats included. The choices were of these sorts: Al(CH₃)₂ goes to the Al atom and CH₃ to the N atom; Al(CH₃)₂ goes to the N atom and CH₃ to the Al atom. One of the lowest paths was then tried in DFT. Each saddle has a negative curvature in DFT, and was followed down on both sides. A lower path, or another reaction altogether, may exist. Any barrier between the gas and the path's start wasn't searched for in DFT.", "zero_point_terms": "They are harmonic, from the vibrations of 19 atoms at and around the reacting bonds, with all the others held. Each is for r²SCAN+rVV10's own states, and needn't suit a method whose value is between others.", "warnings": "The optimiser's points go through the program's interface for dynamics, which can warn of a trajectory's energy whenever the search jumps to an unrelated structure. A real change of electronic state at a given structure shows against its single point, and is then listed as a doubt."}, "known_errors": ["This sort of step missed our check against measurements. Against 3 measured activation energies of hydrides' and HCl's sticking on Si(001) and Ge(001), with zero-point terms added and the lowest of our mechanisms for each, r²SCAN+rVV10 was off by 0.33 eV on average (98% of their mean size), and too low in each. On the same structures the error was 0.26 eV (77%) in HSE06-D3(BJ), 0.21 eV (62%) in rev-vdW-DF2, 0.19 eV (57%) in RPBE. An apparent activation energy of sticking is only a rough measure of the saddle's energy from the gas.", "In 94 random steps of this kind, a second search with two to four times the tries found a path more than 0.1 eV lower, or one with no barrier, in 6, where barriers averaged 1.0 eV. Six slower ones hadn't ended, and neither search can find a mechanism that wasn't among its routes.", "On our structures, mostly of non-metals, VASP's single points repeated 133 of r²SCAN+rVV10's barriers to 0.008 eV on average (1% of their mean size), and 159 reaction energies to 0.012 eV (1%). A finer k-mesh moved such values by under 0.01 eV on average (under 1%), and by 0.17 eV at most.", "Energies are electronic ones, extrapolated to no smearing, with no zero-point, thermal or entropy terms and no spin–orbit coupling. They hold for this slab and coverage, and the slab's size wasn't varied for this case."], "reacting_bonds": {"site_and_mechanism": "Al(CH₃)₂ goes to the N atom and CH₃ to the Al atom", "bonds_to_form": ["Al113–N6", "C114–Al2"], "bonds_to_break": ["Al113–C114"]}, "outcome": "One saddle was found on the path.", "values": [{"quantity": "barrier", "definition": "The energy of the saddle less that of the path's start.", "eV": {"r²SCAN+rVV10": 0.07, "HSE06-D3(BJ)": 0.07, "rev-vdW-DF2": 0.05, "RPBE": 0.07, "ωB97M-V": 0.02}, "agreement": "The slab's 4 methods with dispersion span 0.05 eV.", "zero_point_term_to_add_eV": {"r²SCAN+rVV10": -0.01}}, {"quantity": "saddle's energy from the gas", "definition": "The energy of the saddle less that of the reactants apart. It's negative where the saddle lies below the gas's level.", "eV": {"r²SCAN+rVV10": -2.94, "HSE06-D3(BJ)": -3.17, "rev-vdW-DF2": -2.66, "RPBE": -1.62, "ωB97M-V": -3.04}, "agreement": "The slab's 4 methods with dispersion agree on the sign, and span 0.51 eV, or 17% of r²SCAN+rVV10's value. RPBE, without dispersion, has the same sign as r²SCAN+rVV10.", "zero_point_term_to_add_eV": {"r²SCAN+rVV10": 0.06}}, {"quantity": "reverse barrier", "definition": "The energy of the saddle less that of the path's end.", "eV": {"r²SCAN+rVV10": 0.17, "HSE06-D3(BJ)": 0.17, "rev-vdW-DF2": 0.15, "RPBE": 0.15, "ωB97M-V": 0.13}, "agreement": "The slab's 4 methods with dispersion span 0.04 eV, or 24% of r²SCAN+rVV10's value.", "zero_point_term_to_add_eV": {"r²SCAN+rVV10": -0.03}}, {"quantity": "adsorption energy", "definition": "The energy of the path's start less that of the reactants apart. It's negative where the gas binds, before it reacts. Only places near the reacting sites were searched.", "eV": {"r²SCAN+rVV10": -3.02, "HSE06-D3(BJ)": -3.25, "rev-vdW-DF2": -2.71, "RPBE": -1.69, "ωB97M-V": -3.06}, "agreement": "The slab's 4 methods with dispersion agree on the sign, and span 0.54 eV, or 18% of r²SCAN+rVV10's value. RPBE, without dispersion, has the same sign as r²SCAN+rVV10.", "zero_point_term_to_add_eV": {"r²SCAN+rVV10": 0.07}}, {"quantity": "reaction energy", "definition": "The energy of the path's end less that of the reactants apart. It's negative where the step releases energy. The product is the minimum in which this path ends, and may not be the lowest.", "eV": {"r²SCAN+rVV10": -3.12, "HSE06-D3(BJ)": -3.34, "rev-vdW-DF2": -2.81, "RPBE": -1.77, "ωB97M-V": -3.17}, "agreement": "The slab's 4 methods with dispersion agree on the sign, and span 0.53 eV, or 17% of r²SCAN+rVV10's value. RPBE, without dispersion, has the same sign as r²SCAN+rVV10.", "zero_point_term_to_add_eV": {"r²SCAN+rVV10": 0.09}}, {"quantity": "reaction energy to the lowest product found", "definition": "The same equation's energy, to the lowest product of a separate search over sites and conformers, which a learned potential proposed and DFT relaxed. No path to that product was calculated. This case's series take this value. Its route or site, before it relaxed: Al(CH₃)₂ goes to the N atom and CH₃ to the Al atom. In it Al2 is bonded to N22, N23, N6 and C114; N6 is bonded to Al27, Al2, Al26 and Al113; Al113 is bonded to N7, C118, N6 and C122; C114 is bonded to H116, H117, H115 and Al2. It's also held by Al3–C122.", "eV": {"r²SCAN+rVV10": -3.52, "HSE06-D3(BJ)": -3.78, "rev-vdW-DF2": -3.19, "RPBE": -2.14, "ωB97M-V": -3.57}, "agreement": "The slab's 4 methods with dispersion agree on the sign, and span 0.59 eV, or 17% of r²SCAN+rVV10's value. RPBE, without dispersion, has the same sign as r²SCAN+rVV10."}], "rate_constants": {"about": "log₁₀ of rates in s⁻¹ over one saddle at one site, by harmonic transition-state theory. Each takes its method's energies, and r²SCAN+rVV10's quantum vibrations of the atoms that the zero-point terms cover, with those under 50 cm⁻¹ raised to that. The spread is that of the methods with dispersion. It isn't the whole error, since tunnelling, other paths, anharmonic motion and the other atoms' entropy are left out. None is given where a barrier is too low for the theory, or from a molecule that the method binds by under 3kT. They haven't been checked against measurements, and aren't rates of growth or etching.", "tables": [{"of": "From the path's start over the saddle. The molecule can desorb instead, so this doesn't rank gases by how readily they react.", "rates": [{"celsius": 1100, "log10_per_second": {"r²SCAN+rVV10": 12.0, "HSE06-D3(BJ)": 12.0, "rev-vdW-DF2": 12.1, "RPBE": 12.0, "ωB97M-V": null}}, {"celsius": 1350, "log10_per_second": {"r²SCAN+rVV10": 12.0, "HSE06-D3(BJ)": 12.0, "rev-vdW-DF2": 12.1, "RPBE": 12.0, "ωB97M-V": null}}, {"celsius": 1600, "log10_per_second": {"r²SCAN+rVV10": 12.1, "HSE06-D3(BJ)": 12.1, "rev-vdW-DF2": 12.1, "RPBE": 12.1, "ωB97M-V": null}}]}, {"of": "Backwards from the path's end over the saddle.", "rates": [{"celsius": 1100, "log10_per_second": {"r²SCAN+rVV10": 12.1, "HSE06-D3(BJ)": 12.1, "rev-vdW-DF2": 12.2, "RPBE": 12.2, "ωB97M-V": 12.3}, "spread_in_decades": 0.2}, {"celsius": 1350, "log10_per_second": {"r²SCAN+rVV10": 12.2, "HSE06-D3(BJ)": 12.2, "rev-vdW-DF2": 12.3, "RPBE": 12.3, "ωB97M-V": 12.3}, "spread_in_decades": 0.1}, {"celsius": 1600, "log10_per_second": {"r²SCAN+rVV10": 12.3, "HSE06-D3(BJ)": 12.3, "rev-vdW-DF2": 12.3, "RPBE": 12.3, "ωB97M-V": 12.4}, "spread_in_decades": 0.1}]}]}, "states": {"about": "All of these are r²SCAN+rVV10's, unless a key names another method. An atom's number is its place in the cell, and a bonded neighbour is any atom within about 1.3 times the sum of the covalent radii, which at a saddle can be a mere contact. Energies count from the surface before the step, with any arriving gas far away. An imaginary wavenumber is from DFT's curvature along a direction that the optimiser's model gave, so its size is a lower limit. A slab's gap and edges are those of the whole thin slab at its k-points, surface states and underside included, so they aren't the material's own. Those points omit Γ, so they can overstate even the slab's gap, and serve only to compare states. Where a molecule has no bound empty level, its LUMO is a state of its box. The dipole is the whole cell's, and is positive where its positive end is on top.", "in_order": [{"state": "the surface before the step", "is": "a minimum", "bonded_neighbours_Å": {"Al2": "N6 1.76, N22 1.84, N23 1.84", "N6": "Al2 1.76, Al26 1.83, Al27 1.83"}, "bader_charges_e": {"Al2": 2.43, "N6": -2.42}, "gap_eV": {"r²SCAN+rVV10": 3.45, "HSE06-D3(BJ)": 4.18}, "band_edges_from_the_vacuum_eV": {"r²SCAN+rVV10": {"highest_filled": -5.82, "lowest_empty": -2.37}, "HSE06-D3(BJ)": {"highest_filled": -6.3, "lowest_empty": -2.12}}, "dipole_e_Å": 0.98}, {"state": "the arriving gas", "is": "a molecule of AlC₃H₉", "lengths_Å": {"Al113–C114": 1.95}, "bonded_neighbours_Å": {"Al113": "C122 1.95, C118 1.95, C114 1.95", "C114": "H116 1.09, H117 1.09, H115 1.10, Al113 1.95"}, "bader_charges_e": {"Al113": 2.35, "C114": -0.75}, "homo_lumo_gap_eV": {"r²SCAN+rVV10": 5.76, "HSE06-D3(BJ)": 6.41}}, {"state": "the path's start", "is": "a minimum", "energy_eV": -3.02, "lengths_Å": {"Al113–N6": 1.88, "C114–Al2": 2.05, "Al113–C114": 2.33}, "bonded_neighbours_Å": {"Al2": "N23 1.88, N22 1.88, N6 1.89, C114 2.05", "N6": "Al26 1.86, Al27 1.87, Al113 1.88, Al2 1.89", "Al113": "N6 1.88, C118 1.96, C122 1.97, C114 2.33", "C114": "H116 1.09, H117 1.10, H115 1.11, Al2 2.05, Al113 2.33"}, "bader_charges_e": {"Al2": 2.49, "N6": -2.52, "Al113": 2.41, "C114": -0.87, "sum over the atoms from the gas": -0.01}, "gap_eV": {"r²SCAN+rVV10": 3.48, "HSE06-D3(BJ)": 4.24}, "dipole_e_Å": 0.9}, {"state": "the saddle", "is": "a saddle", "energy_eV": -2.94, "lengths_Å": {"Al113–N6": 1.83, "C114–Al2": 2.0, "Al113–C114": 2.8}, "angles_deg": {"C114–Al113–N6": 80, "Al113–C114–Al2": 73}, "imaginary_wavenumber_per_cm": 80, "bonded_neighbours_Å": {"Al2": "N23 1.89, N22 1.90, N6 1.91, C114 2.00", "N6": "Al113 1.83, Al26 1.87, Al27 1.89, Al2 1.91", "Al113": "N6 1.83, C118 1.94, C122 1.99", "C114": "H116 1.09, H117 1.10, H115 1.11, Al2 2.00"}, "bader_charges_e": {"Al2": 2.48, "N6": -2.52, "Al113": 2.39, "C114": -0.73, "sum over the atoms from the gas": 0.0}, "gap_eV": {"r²SCAN+rVV10": 3.37, "HSE06-D3(BJ)": 4.13}, "dipole_e_Å": 1.07}, {"state": "the path's end", "is": "a minimum", "energy_eV": -3.12, "lengths_Å": {"Al113–N6": 1.8, "C114–Al2": 1.98, "Al113–C114": 3.28}, "bonded_neighbours_Å": {"Al2": "N23 1.90, N22 1.91, N6 1.94, C114 1.98", "N6": "Al113 1.80, Al27 1.90, Al26 1.90, Al2 1.94", "Al113": "N6 1.80, C118 1.93, C122 2.04", "C114": "H116 1.10, H117 1.10, H115 1.10, Al2 1.98"}, "bader_charges_e": {"Al2": 2.47, "N6": -2.52, "Al113": 2.39, "C114": -0.72, "sum over the atoms from the gas": -0.01}, "gap_eV": {"r²SCAN+rVV10": 3.0, "HSE06-D3(BJ)": 3.77}, "dipole_e_Å": 1.2, "other_bonds_since_the_reactants": "Al10–C122 formed"}]}, "structures": {"about": "Positions in Å of the reacting groups and the atoms that hold them, with the vacuum along +z. The slab is periodic in its plane, so two bonded atoms may be printed a cell apart. The minima and saddles are r²SCAN+rVV10's.", "the path's start": "Al2 4.67 2.48 13.80; N6 4.65 4.37 13.77; Al10 4.66 7.58 13.51; N22 3.13 1.87 12.90; N23 6.19 1.87 12.88; Al26 3.09 4.92 12.91; Al27 6.22 4.92 12.92; Al113 4.63 4.45 15.65; C114 4.80 2.14 15.82; H115 5.36 2.65 16.62; H116 3.85 1.83 16.26; H117 5.39 1.21 15.71; C118 2.98 4.70 16.67; H119 3.19 4.60 17.74; H120 2.59 5.72 16.53; H121 2.16 4.03 16.42; C122 6.13 5.50 16.39; H123 7.11 5.22 16.01; H124 5.97 6.57 16.14; H125 6.16 5.48 17.49", "the saddle": "Al2 4.68 2.45 13.84; N6 4.63 4.36 13.76; Al10 4.68 7.57 13.56; N22 3.13 1.87 12.90; N23 6.19 1.87 12.87; Al26 3.07 4.92 12.88; Al27 6.22 4.92 12.91; Al113 4.47 4.84 15.52; C114 4.96 2.09 15.79; H115 5.49 2.86 16.40; H116 4.06 1.84 16.37; H117 5.61 1.21 15.85; C118 3.02 4.55 16.79; H119 3.42 4.38 17.80; H120 2.40 5.45 16.84; H121 2.36 3.72 16.54; C122 5.62 6.39 16.03; H123 6.66 6.19 15.74; H124 5.40 7.43 15.73; H125 5.59 6.46 17.12", "the path's end": "Al2 4.67 2.42 13.87; N6 4.62 4.36 13.78; Al10 4.66 7.53 13.68; N22 3.13 1.88 12.89; N23 6.19 1.88 12.87; Al26 3.07 4.91 12.82; Al27 6.22 4.93 12.92; Al113 4.15 5.08 15.36; C114 4.85 1.91 15.77; H115 5.29 2.66 16.43; H116 3.91 1.59 16.24; H117 5.50 1.03 15.81; C118 3.16 4.55 16.94; H119 3.80 4.51 17.83; H120 2.38 5.29 17.14; H121 2.68 3.59 16.82; C122 4.89 6.93 15.82; H123 5.67 6.37 16.37; H124 5.42 7.86 15.57; H125 4.16 7.26 16.57"}, "run_times": ["relaxations with the learned potential PET-MAD and D3(BJ) (112 atoms): 51 s on 8 vCPUs (AMD EPYC).", "search for the step's paths with the learned potential PET-MAD and D3(BJ) (125 atoms): 7,734 s on 16 vCPUs (AMD EPYC).", "r²SCAN+rVV10 relaxation in our DFT code, with the learned potential PET-MAD choosing the steps, 3 runs (112 to 125 atoms): 76 to 123 s each on 16 vCPUs (AMD EPYC).", "r²SCAN+rVV10 single point in our DFT code, with a search for lower electronic states, 6 runs (112 to 125 atoms): 62 to 185 s each on 16 vCPUs (AMD EPYC, Intel Xeon).", "r²SCAN+rVV10 relaxation of a molecule in our DFT code, with the learned potential PET-MAD choosing the steps (13 atoms): 23 s on 8 vCPUs (AMD EPYC).", "r²SCAN+rVV10 single point of a molecule in our DFT code, with a search for lower electronic states (13 atoms): 24 s on 8 vCPUs (AMD EPYC).", "r²SCAN+rVV10 search for saddles and their ends in our DFT code, with the learned potential PET-MAD choosing the steps (125 atoms): 1,079 s on 16 vCPUs (AMD EPYC).", "search for the lowest product with the learned potential PET-MAD and D3(BJ) (125 atoms): 549 s on 16 vCPUs (AMD EPYC).", "rev-vdW-DF2 single point in our DFT code, with a search for lower electronic states, 2 runs (112 to 125 atoms): 64 to 79 s each on 16 vCPUs (AMD EPYC).", "RPBE single point in our DFT code, with a search for lower electronic states, 2 runs (112 to 125 atoms): 36 to 56 s each on 16 vCPUs (AMD EPYC).", "HSE06-D3(BJ) single point in our DFT code, with a search for lower electronic states (125 atoms): 426 s on 16 vCPUs (AMD EPYC).", "ωB97M-V single point in our DFT code, with a search for lower electronic states (125 atoms): 1,284 s on 16 vCPUs (AMD EPYC).", "rev-vdW-DF2 single point of a molecule in our DFT code, with a search for lower electronic states (13 atoms): 16 s on 8 vCPUs (AMD EPYC).", "RPBE single point of a molecule in our DFT code, with a search for lower electronic states (13 atoms): 10 s on 8 vCPUs (AMD EPYC).", "HSE06-D3(BJ) single point of a molecule in our DFT code, with a search for lower electronic states (13 atoms): 24 s on 8 vCPUs (AMD EPYC).", "ωB97M-V single point of a molecule in our DFT code, with a search for lower electronic states (13 atoms): 51 s on 8 vCPUs (AMD EPYC).", "HSE06-D3(BJ) single point in our DFT code, with a search for lower electronic states (112 atoms): 18 s on one H200.", "ωB97M-V single point in our DFT code, with a search for lower electronic states (112 atoms): 44 s on one H200.", "rev-vdW-DF2 single points on 3 structures in our DFT code, with a search for lower electronic states (125 atoms): 231 s on 16 vCPUs (Intel Xeon).", "RPBE single points on 3 structures in our DFT code, with a search for lower electronic states (125 atoms): 287 s on 16 vCPUs (Intel Xeon).", "HSE06-D3(BJ) single points on 3 structures in our DFT code, with a search for lower electronic states (125 atoms): 48 s on one H200.", "ωB97M-V single points on 3 structures in our DFT code, with a search for lower electronic states (125 atoms): 137 s on one H200.", "r²SCAN+rVV10 force constants by finite differences in our DFT code, 4 runs (112 to 125 atoms): 480 to 1,775 s each on 16 vCPUs (AMD EPYC).", "r²SCAN+rVV10 force constants by finite differences in our DFT code (13 atoms): 209 s on 8 vCPUs (AMD EPYC)."]}